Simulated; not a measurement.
{"formula": "K4AcPu3O12", "space_group": "C2/m", "property": "magnetic ordering temperature, exchange couplings and magnons", "method": {"name": "r²SCAN+U (U = 1 eV on Pu) fit to collinear orders' energies, with a classical Monte Carlo", "program": "The DFT code and UppASD 6.0.2", "known_error": "Our tests had too few crystals with such spins to give its error."}, "notes": ["These values belong to the calculated collinear order, which may well not be the real one, and another order would have others.", "The couplings are from the energies of collinear orders, with the relaxed crystal held. 21 runs were made, in cells of up to 80 atoms. The k-meshes have 8 to 18 points.", "The Curie–Weiss temperature is much rougher than an ordering temperature, and can have the wrong sign where couplings compete.", "With a U the couplings and magnons may still be too strong. Classical spins order too low, which can hide that in the temperature.", "An element's sites are numbered as they come in the structure.", "The remaining notes are on the crystal's structure and ground state.", "The crystal's structure is within 0.1 Å of space group I4/m.", "r²SCAN+U can choose the wrong magnetic order, or give one to a crystal that really has none.", "With a U, an order of the f orbitals can distort a crystal far more than it really does."], "caution": "The crystal's structure or ground state is in some doubt; see the notes after the results.", "structure": {"cell": {"a": 12.215, "b": 8.751, "c": 8.653, "beta": 134.89}, "sites": [["K", "4e", 0.25, 0.25, 0], ["K", "4f", 0.25, 0.25, 0.5], ["Ac", "2a", 0, 0, 0], ["Pu", "2b", 0, 0.5, 0], ["Pu", "2c", 0, 0, 0.5], ["Pu", "2d", 0, 0.5, 0.5], ["O", "4g", 0, 0.2778, 0], ["O", "4h", 0, 0.2523, 0.5], ["O", "4i", 0.0379, 0, 0.7622], ["O", "4i", 0.2364, 0, 0.7014], ["O", "4i", 0.2765, 0, 0.3104], ["O", "4i", 0.4705, 0, 0.2272]], "relaxed_in": "r²SCAN+U (U = 1 eV on Pu)", "starting_structure": "a calculated one from the Alexandria database"}, "values": {"curie_temperature_K": null}, "ground_state": {"method": "r²SCAN+U", "program": "dft", "energy_above_hull_meV_per_atom": 50, "magnetic_order": "ferromagnetic"}, "notes_on_the_results": {"notes": ["Because of the f moments of Pu, none of the figures below is given as a value.", "They are fitted to E = −Σ J e·e over pairs of unit vectors, so a positive J favours parallel spins. There are 7 couplings, out to 6.2 Å, which take in those of longer bonds. Of the couplings, 2 are too small to tell from none, and taken as none. The fit misses the energies by 0.49 meV per spin, where those energies span 17 meV per spin. So large a misfit could hide weak couplings that matter, so the results are rough. The spins are Pu1 3.0, Pu3 2.0 and Pu2 2.0 μB, by the orders' net moments. Spin–orbit coupling is left out, and the functional describes the f moments of Pu badly, so what follows may be far from the truth. One of the orders lies 2.9 meV per spin below the calculated order.", "The chief couplings in meV, each with the first atom's number of such neighbours: Pu1–Pu3 +6.76 (2 at 4.33 Å); Pu1–Pu2 +0.89 (2 at 4.33 Å); Pu3–Pu2 +3.79 (2 at 4.38 Å), −1.45 (2 at 6.11 Å), −1.34 (2 at 6.13 Å).", "All of one atom's couplings add up to: Pu1 +15.3, Pu3 +15.5, Pu2 +3.80 meV.", "Cooled in UppASD, the model ends in another collinear order, 2.5 meV per spin below this order. That gain is 30.4% of the cooled state's energy. In that state the Pu3–Pu2 pairs at 6.11 Å that are parallel in this order have a mean cosine of −1.00, and the Pu3–Pu2 pairs at 6.13 Å that are parallel in this order have a mean cosine of −1.00.", "In a classical Monte Carlo (UppASD) the cooled state orders at 41 K, against 70 K in mean field. That state isn't the collinear order that was calculated. The Curie–Weiss temperature is +45 K for these classical spins.", "With the same couplings, quantum spins that all had one S would have mean-field and Curie–Weiss temperatures (S + 1)/S times as large as these classical ones. But the model's moments differ in size, and if the real spins do too, no such factor holds.", "The remaining notes are on the crystal's structure and ground state.", "The crystal's relaxation began in space group Im-3m with 20 atoms in the primitive cell, and didn't keep that symmetry.", "The ground state's moments on plutonium are the spins alone, without the orbital moments that spin–orbit coupling brings. The real moments on plutonium, and their order, may be quite different, or they may vanish."]}, "run_times": {"this_property": ["r²SCAN+U single point, 18 runs (spin-polarised): from 3.1 min (40 atoms, 18 k-points) to 61 min (80 atoms, 8 k-points) on 16 vCPUs, summing to 3.5 h.", "r²SCAN+U single point, 3 runs (80 atoms, 8 k-points, spin-polarised): 34 to 62 min each on 32 vCPUs (Intel Xeon), summing to 2.2 h.", "r²SCAN+U single point, with its SCF unconverged, 3 runs (80 atoms, 8 k-points, spin-polarised): 24 to 28 min each on 16 vCPUs (Intel Xeon), summing to 78 min.", "UppASD, classical Heisenberg Monte Carlo temperature scan with the model's ground state (6 spins and 20 couplings per cell, supercells of some thousands of spins): 28 s on 16 vCPUs (AMD EPYC).", "Together these used 149 vCPU-hours."]}}